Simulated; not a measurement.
{"film": "amorphous In–Ga–Zn oxide (In:Ga:Zn = 1:4:1)", "defect": "one added H", "method": "Plane-wave PAW DFT in VASP 6.6.1, with the potentials In_d, Ga_d_GW, Zn, O and H, at 450 eV, in a periodic amorphous cell of about 72 metal atoms, made self-consistent at the one k-point (¼, ¼, ¼). Each run begins with a rough one in PBEsol, which in a charged cell gives a BRMIX warning, as it starts from neutral atoms. Every run is a single point at a structure that r²SCAN relaxed in our DFT code, in a cell that a learned potential had quenched. A defect's structure is a minimum from a search about one site. It needn't be the lowest there, nor its charge the stable one. The cell has one defect for about 100 O, and a uniform background cancels any charge. Its O are matched to the perfect film's by the least movement, which also names any vacant site, and a distance from the defect is from the nearest of that site and its H. The O K edge is the absorption of X-rays by one O's 1s electron, in the dipole approximation, as the mean of three polarisations. The cell is made self-consistent, without spin, with a whole 1s electron or half of one taken from that O and from the cell, in the meta-GGA r²SCAN or LAK. With that density held, the empty levels are found at four special k-points. A line's energy is its level, plus the cost in total energy of the whole hole in the same functional, plus one constant for each method, which puts crystalline ZnO's highest peak at 537.6 eV, the median of seven published spectra, which span 1.1 eV. Lines are Gaussians, 1 eV wide at half height, and there are no vibrations or excitations of a second electron. Everything is for 528 to 548 eV. The edge is where the cross-section first reaches 0.25 Mb, the mean energy is weighted by it, and a peak is a maximum that stands out by 3% of the highest. An initial-state shift is the depth of r²SCAN's 1s level with no hole, less the mean in the perfect cell. For that, the levels of the half of the atoms that lie furthest from the defect are aligned with the perfect cell's. The O is the hydroxyl's, or at a vacancy the one within 4 Å whose level the vacancy changes most, up or down. It's compared with the O at the same site of the perfect film. A film's spectrum would be the mean over all its O. The initial-state shifts aren't corrected for the charged defect's periodic images or background. In, Ga and Zn count as bonded to O within 2.65, 2.35 and 2.5 Å, and to H within 2.45, 2.2 and 2.25, and H to O within 1.3.", "film's_making": "The film is modelled by 8 cubic, periodic and stoichiometric cells of 174 atoms, with no surface and no hydrogen of their own. A learned potential cooled each from a melt, at 10 K/ps from 1,900 to 700 K, at no pressure. r²SCAN relaxed the cells to zero pressure, though a cube keeps a shear stress of about 1 GPa, and aged them: it put a vacancy (neutral, and +2) or a proton at each O, or a hydride beside each metal atom, relaxed, undid that and relaxed again, and kept any form that was over 0.04 eV lower with no O–O or metal–metal bond. A wider search can still find lower ones. A sputtered or ALD film isn't made so, and its structure may differ.", "known_errors": "At three sites in r²SCAN with a whole hole, a 3×3×3 mesh in place of the four k-points changed the cross-section by 1% on average, and moved the edge and peaks by at most 0.1 eV, though a faint peak can come or go. No larger cell was tried, and no second code has repeated a spectrum.", "lab_check": "Six measured peaks of crystalline β-Ga₂O₃, In₂O₃ and Mg(OH)₂ were compared with our nearest ones. On the scale that we had fixed beforehand, from the highest peaks of ZnO and MgO, r²SCAN's with a whole hole were 1.0 eV off on average, or 30% of the peaks' spacing, which misses our bar of 15%. That matched different peaks of MgO, so after seeing the spectra we set the scale here on ZnO alone. On it the miss is 0.5 eV (15%) with a whole hole in either functional, which is no fresh test. Half a hole does as well on the oxides, but gives no separate first peak in the hydroxide. The heights weren't checked, and we found no measured spectrum of a film like these or of a defect.", "series": "O K edges: added H atoms in amorphous In–Ga–Zn oxide (In:Ga:Zn = 1:4:1)", "cell": {"name": "cell 3, site 72", "atoms_with_no_defect": "In12 Ga48 Zn12 O102", "side_Å": 12.95, "film's_density_g/cm³": 5.53}, "charge": "+1", "hydrogen_is": "a hydroxyl", "atoms_within_4_Å_of_the_defect_or_described_below,_by_their_numbers_in_this_cell,_xyz_in_Å": "H 174: 0.00 0.00 0.00; O 133: 0.10 0.25 0.95; O 152: -0.44 -0.92 -1.62; Ga 13: -1.78 -0.35 1.59; Zn 71: 0.92 -2.11 -1.09; In 8: -0.23 2.40 1.05; O 121: 1.66 -2.08 0.62; In 7: 2.35 -0.28 1.52; O 98: -2.34 1.34 0.80; O 72: -1.22 -2.23 1.28; O 145: -0.40 2.76 -0.93; O 158: 3.04 1.07 -0.02; Zn 66: 0.65 -0.27 -3.28; Zn 67: -3.08 0.98 -0.95; O 154: 1.63 1.32 -2.64; O 110: 2.42 -1.17 -2.17; Ga 19: -1.84 -2.01 -2.15; Ga 47: 0.35 -2.88 2.02; Ga 43: 3.13 0.54 -1.79; O 114: -1.35 -0.27 3.38; O 172: 1.74 2.95 1.44; O 155: -3.43 -1.09 0.99; Ga 15: 0.97 2.94 -2.12; O 87: 1.45 -1.80 3.12; O 80: -3.12 -0.68 -2.33; O 109: 2.04 0.79 3.30", "O": "atom 133", "is": "a hydroxyl's O", "neighbours_(and_how_many_O_each_metal_has)": "Ga at 2.08 Å (5 O), In at 2.18 Å (5 O), In at 2.38 Å (6 O); H at 0.989 Å", "from_the_defect_Å": 0.99, "in_the_perfect_film": "Ga at 1.91 Å (5 O), In at 2.06 Å (5 O), In at 2.16 Å (6 O)", "moved_from_there_Å": 0.32, "initial-state_shift_in_r²SCAN_eV": 1.22, "of_which_the_change_from_the_perfect_film_eV": 1.77, "absorption_in_the_perfect_film": {"cross-section_in_Mb_at_every_0.5_eV_from_528_eV": {"r²SCAN, whole hole": "0.00 0.00 0.00 0.00 0.00 0.02 0.08 0.19 0.39 0.60 0.79 0.87 0.83 0.79 0.66 0.59 0.62 0.64 0.72 0.80 0.82 0.88 0.90 0.73 0.58 0.54 0.54 0.49 0.42 0.41 0.40 0.35 0.28 0.26 0.26 0.28 0.30 0.32 0.35 0.37 0.39", "r²SCAN, half a hole": "0.00 0.00 0.00 0.00 0.02 0.05 0.12 0.24 0.37 0.53 0.75 0.84 0.87 0.85 0.72 0.67 0.66 0.68 0.79 0.88 0.94 1.10 1.10 0.91 0.77 0.74 0.73 0.63 0.58 0.56 0.51 0.42 0.36 0.33 0.33 0.34 0.35 0.36 0.38 0.41 0.43", "LAK, whole hole": "0.00 0.00 0.00 0.00 0.00 0.03 0.09 0.21 0.40 0.59 0.78 0.85 0.82 0.79 0.66 0.59 0.60 0.61 0.70 0.77 0.77 0.84 0.85 0.68 0.55 0.52 0.53 0.49 0.43 0.40 0.38 0.34 0.28 0.26 0.26 0.28 0.31 0.32 0.34 0.37 0.38"}, "peaks_in_eV_(and_Mb)": {"r²SCAN, whole hole": "533.4 (0.88), 538.8 (0.91)", "r²SCAN, half a hole": "534.1 (0.88), 538.7 (1.14)", "LAK, whole hole": "533.4 (0.85), 538.8 (0.87)"}, "edge_eV": {"r²SCAN, whole hole": 531.66, "r²SCAN, half a hole": 531.55, "LAK, whole hole": 531.62}, "mean_energy_eV": {"r²SCAN, whole hole": 538.47, "r²SCAN, half a hole": 538.74, "LAK, whole hole": 538.45}}, "absorption_with_the_defect": {"cross-section_in_Mb_at_every_0.5_eV_from_528_eV": {"r²SCAN, whole hole": "0.00 0.00 0.00 0.00 0.00 0.00 0.00 0.00 0.00 0.01 0.05 0.15 0.37 0.65 0.87 1.03 1.22 1.29 1.08 1.04 1.08 0.96 0.96 1.04 0.99 0.84 0.69 0.55 0.49 0.44 0.39 0.38 0.37 0.36 0.36 0.34 0.32 0.30 0.28 0.29 0.31", "r²SCAN, half a hole": "0.00 0.00 0.00 0.00 0.00 0.00 0.00 0.00 0.01 0.03 0.09 0.20 0.36 0.52 0.66 0.70 0.78 0.90 0.88 0.96 1.06 1.02 1.08 1.25 1.38 1.35 1.13 0.90 0.78 0.67 0.59 0.53 0.48 0.46 0.45 0.43 0.40 0.38 0.36 0.36 0.36", "LAK, whole hole": "0.00 0.00 0.00 0.00 0.00 0.00 0.00 0.00 0.00 0.01 0.04 0.13 0.32 0.60 0.85 1.07 1.28 1.35 1.14 1.02 1.00 0.90 0.89 0.98 0.95 0.82 0.68 0.55 0.48 0.44 0.39 0.39 0.39 0.36 0.35 0.33 0.31 0.29 0.28 0.28 0.31"}, "peaks_in_eV_(and_Mb)": {"r²SCAN, whole hole": "536.3 (1.31), 537.9 (1.09), 539.6 (1.05)", "r²SCAN, half a hole": "540.2 (1.39)", "LAK, whole hole": "536.3 (1.36), 539.6 (0.99)"}, "edge_eV": {"r²SCAN, whole hole": 533.77, "r²SCAN, half a hole": 533.67, "LAK, whole hole": 533.84}, "mean_energy_eV": {"r²SCAN, whole hole": 539.29, "r²SCAN, half a hole": 540.0, "LAK, whole hole": 539.29}}, "change_from_the_perfect_film_eV": {"edge": {"r²SCAN, whole hole": 2.11, "r²SCAN, half a hole": 2.12, "LAK, whole hole": 2.23}, "mean energy": {"r²SCAN, whole hole": 0.82, "r²SCAN, half a hole": 1.26, "LAK, whole hole": 0.83}}, "run_times": ["r²SCAN ground state, with core levels and field gradients, in VASP, 2 runs (174 to 175 atoms): 458 to 761 s each on 16 vCPUs (AMD EPYC).", "r²SCAN single point with a core hole, and its absorption at that density, in VASP, 2 runs (174 to 175 atoms): 2,057 to 2,086 s each on 16 vCPUs (AMD EPYC, Intel Xeon).", "r²SCAN single point with half a core hole, and its absorption at that density, in VASP, 2 runs (174 to 175 atoms): 2,253 to 2,748 s each on 16 vCPUs (AMD EPYC).", "LAK single point with a core hole, and its absorption at that density, in VASP, 2 runs (174 to 175 atoms): 2,314 to 2,794 s each on 16 vCPUs (AMD EPYC, Intel Xeon).", "LAK ground state, with core levels and field gradients, in VASP, 2 runs (174 to 175 atoms): 718 to 938 s each on 16 vCPUs (AMD EPYC)."]}